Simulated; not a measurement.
{"formula": "SrRu2B2", "space_group": "I4/mmm", "property": "electric field gradients and quadrupole couplings", "method": {"name": "r²SCAN", "program": "dft", "known_error": "In our tests on 74 crystals, 83 quadrupole couplings of various elements lay typically 10% from the measured ones, and within 25% four times in five, though small ones can be far off."}, "notes": ["The gradients are for atoms at rest. Vzz is the tensor's principal value of largest size. A coupling is the size of eQVzz/h, for the isotope's tabulated quadrupole moment Q (Stone, IAEA, INDC(NDS)-0833, 2021)."], "caution": "Some of these results are doubtful; see the notes after them.", "structure": {"cell": {"a": 4.007, "c": 10.434}, "sites": [["Sr", "2a", 0, 0, 0], ["Ru", "4d", 0, 0.5, 0.25], ["B", "4e", 0, 0, 0.3068]], "relaxed_in": "r²SCAN", "starting_structure": "a calculated one, made by putting other elements into a structure from the Materials Project or the Crystallography Open Database and relaxing it with the learned potential PET-OMat"}, "values": {"sites": {"Sr": {"Vzz_1e21_V_per_m2": -12.6, "asymmetry": 0.0, "isotope": "87Sr", "quadrupole_coupling_size_MHz": 93.2, "highest_NQR_line_MHz": 15.5}, "Ru": {"Vzz_1e21_V_per_m2": 16.8, "asymmetry": 0.0, "isotope": "101Ru", "quadrupole_coupling_size_MHz": 187, "highest_NQR_line_MHz": 56.1}, "B": {"Vzz_1e21_V_per_m2": 1.82, "asymmetry": 0.0, "Vzz_axis": "along c", "isotope": "11B", "quadrupole_coupling_size_MHz": 1.79, "highest_NQR_line_MHz": 0.894}}}, "ground_state": {"method": "r²SCAN", "program": "dft", "energy_above_hull_meV_per_atom": 0, "magnetic_order": "none"}, "notes_on_the_results": {"notes": ["By Löwdin's projections, B's p orbital along the axis of Vzz holds 0.68 electrons, and the two across it 0.86 each on average. These counts move charge from anions to cations, so they compare only between sites with like neighbours, and to about 0.03 electron. In our tests an imbalance of under 0.2 electron followed the gradient poorly.", "At Sr and Ru, a coarser mesh of k-points may change the gradient by up to a quarter, or by 0.04 × 10²¹ V/m² where it is small."]}, "run_times": {"this_property": ["r²SCAN single point with electric field gradients, 2 runs (5 atoms): 12 s (2,304 k-points) and 20 s (4,800 k-points) on 4 vCPUs (AMD EPYC).", "r²SCAN single point (5 atoms, 1,125 k-points): 8 s on 4 vCPUs (AMD EPYC).", "Together these used 2.7 vCPU-minutes."]}}